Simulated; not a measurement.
{"material": "amorphous SiO₂/largely crystalline HfO₂ with an oxide layer of 75% Ti and 25% Pm", "family": "dipole layers between amorphous silica and largely crystalline hafnia", "design": {"dopant": "Ti", "codopant": "Pm", "share": 25}, "added_cations_1e14_per_cm2": {"Pm": 1.81, "Ti": 5.44}, "method": "Learned potentials made this structure. NEP89 quenched the two films, and PET-MAD relaxed them, and then, with every mass set to 25 u, melted the middle of the stack at 5000 K, held it at 3200 K for 4.5 ps, cooled it to 1400 K in 9 ps and then to 100 K, and relaxed it. r²SCAN in our DFT code at 500 eV (PAW, Γ point, dipole correction) then relaxed it for up to 12 steps, towards 0.12 eV/Å. Atoms tagged 0 stayed where the potentials put them, and those tagged 2 moved as one body. The undoped stacks' and crystalline oxides' values were calculated beforehand in our DFT code, with the same PAW files. A threshold shift is the vacuum step of a blank, which is the same stack with a layer of HfO₂, less this stack's. The learned potential is poor for open 4f shells, so it melted La in place of Pm, and only the DFT relaxation tells the two apart. There Pm is trivalent, with its 4f electrons held in the core, so their levels are left out of the gap.", "check_against_measurements": "This method missed its check: for six elements, differences between mean shifts were 0.32 V off, where 0.25 was allowed and predicting no change gives 0.44. That supports a large change's direction, and not its size. The other quantities are unchecked. No measured shift was compared for Pm. Measured with Ti alone, in other stacks: about +0.25 V for 1 nm of its oxide (Maeng et al., Applied Physics Letters 96, 082905, 2010).", "limits": "There is no silicon channel, gate metal or fixed charge, and the layer was put at the interface by hand. The potentials have no explicit long-range electrostatics. PET-MAD's energies favour large dipoles more than r²SCAN's do, so it probably exaggerates differences between layers. The slab's free faces can set its gap. The melt's height is fixed by an assumed volume for each oxide, which the added thickness mostly repeats.", "note": "This is one small glass. Its step scatters from glass to glass by 0.6 to 1.2 V, depending on the layer, so only the mean of many is a prediction. A state's shares are as our DFT code divides it among the atoms, and another division would give other shares.", "caution": "Some of these results are doubtful; see the notes after them.", "zero_of_the_shifts": "The blank only adds HfO₂ to HfO₂, which should shift nothing, yet its vacuum step lies 0.26 ± 0.05 V from that of the stack with no layer, for an unknown cause. So the zero of these shifts is unsure by about that much, and those from the blank were mostly more negative than the measured ones. This layer's mean shift is negative from the blank and positive from the stack with no layer, so the calculation doesn't show which way it moves a threshold.", "threshold_shift_of_all_cells_V": {"mean": -0.133, "standard_error": 0.073, "cells": 127, "mean_from_the_stack_with_no_layer": 0.135}, "r2SCAN": {"vacuum_step_hafnia_less_silica_eV": -0.803, "slab_gap_eV": 3.063, "highest_filled_state_shares": {"O": 0.94, "Si": 0.0, "Hf": 0.06, "Ti": 0.0, "Pm": 0.0}, "lowest_empty_state_shares": {"O": 0.2, "Si": 0.0, "Hf": 0.02, "Ti": 0.76, "Pm": 0.02}, "threshold_shift_V": -0.487, "largest_force_left_eV_per_angstrom": 0.078, "dopants": {"Pm": {"effective_coordination_number": 4.86, "oxygen_bond_angstrom": 2.359, "share_of_its_oxygens_on_Si": 0.3, "share_of_its_oxygens_on_Hf": 0.3}, "Ti": {"effective_coordination_number": 4.15, "oxygen_bond_angstrom": 1.851, "share_of_its_oxygens_on_Si": 0.33, "share_of_its_oxygens_on_Hf": 0.38}}, "Si_O_Si_bridges": 42, "oxygens_on_one_Si": 12, "O_O_bonds": 0}, "structure_from_the_learned_potentials": {"cell_angstrom": [10.5, 10.5, 29.0], "elements": "O O O Si O Si Si Si Si O O O Si O O Si O O Si O Si O O Si O Si O Si O Si O O O O O Si O O Si O Si O O O O O O Si O O O O O O O Si O Si Si Si Si O Si O O O O O Si O O O O Hf O Hf Hf O O O O O O O O O Hf Hf O O O Hf O Hf O O O O Hf O Hf O O O Hf O Hf Hf O O O O Hf Hf Hf O Hf Hf O Hf O O O Hf Hf Hf O O O Hf O Hf O O O O O O O O Hf O O O O O Ti Ti O Pm O O Ti Ti O Ti O O Pm O Ti O O O O O O", "tags": "10100111100101111100001100001000111111010101001000010001111010110101010022122122122221112121112222212211211121221221111211112212122111212111122211111111111111111111111", "positions_angstrom": [[9.896, 4.964, 12.271], [8.64, 5.703, 7.589], [2.118, 9.738, 9.111], [5.654, 4.928, 6.779], [6.681, 10.021, 8.889], [6.222, 1.056, 9.137], [2.803, 6.294, 11.517], [4.932, 8.099, 11.405], [1.493, 4.737, 9.288], [6.353, 4.644, 8.226], [8.553, 8.902, 7.471], [1.746, 2.167, 12.628], [1.719, 0.686, 8.57], [8.051, 0.362, 12.032], [7.486, 6.274, 12.311], [9.307, 9.952, 11.482], [5.075, 1.354, 10.262], [0.145, 0.166, 11.907], [2.967, 1.622, 6.001], [2.766, 3.223, 5.69], [8.082, 9.222, 8.968], [2.188, 3.916, 8.059], [7.969, 7.725, 9.724], [1.445, 1.048, 11.492], [8.873, 7.211, 5.442], [7.969, 4.474, 8.436], [9.904, 9.843, 5.43], [2.728, 4.519, 6.644], [0.298, 3.915, 9.944], [0.227, 0.651, 5.971], [0.451, 7.987, 6.811], [4.494, 1.259, 5.508], [9.249, 2.63, 11.571], [9.206, 9.979, 9.856], [8.332, 4.565, 10.008], [2.858, 8.369, 9.416], [1.415, 1.529, 9.928], [6.48, 8.477, 11.553], [8.563, 2.838, 6.048], [4.246, 3.379, 12.106], [8.208, 5.837, 6.018], [7.526, 1.772, 9.794], [2.876, 1.287, 7.595], [0.858, 1.128, 15.913], [8.455, 3.114, 7.662], [5.592, 3.574, 5.914], [6.344, 6.895, 17.852], [9.53, 8.482, 6.258], [0.432, 0.506, 7.587], [6.58, 5.996, 5.971], [1.726, 0.815, 5.309], [2.2, 7.585, 10.694], [4.114, 5.325, 6.905], [0.811, 6.047, 8.598], [7.326, 1.817, 5.633], [7.786, 7.514, 11.346], [2.631, 10.454, 11.614], [0.35, 2.568, 16.418], [5.119, 2.085, 11.713], [1.43, 6.865, 7.346], [7.889, 1.833, 11.372], [1.761, 5.754, 6.195], [9.585, 4.104, 10.966], [2.528, 5.069, 10.487], [8.563, 4.352, 5.362], [3.355, 0.578, 14.833], [5.712, 1.647, 7.746], [4.39, 8.59, 9.949], [5.797, 2.002, 6.176], [9.001, 8.445, 12.042], [2.737, 7.598, 7.976], [9.898, 2.016, 5.667], [8.091, 3.109, 21.878], [9.565, 10.108, 23.262], [9.4, 2.493, 17.111], [9.566, 3.108, 23.262], [1.727, 8.358, 22.159], [6.686, 8.352, 20.019], [0.361, 4.856, 23.63], [2.84, 6.608, 21.875], [7.036, 3.18, 18.093], [5.562, 6.61, 21.681], [8.42, 1.36, 23.691], [3.168, 4.858, 23.689], [8.089, 6.612, 21.879], [2.351, 6.192, 13.046], [5.55, 3.061, 19.576], [2.503, 8.192, 18.012], [0.36, 8.359, 23.633], [4.242, 1.349, 19.993], [5.56, 10.109, 21.682], [5.437, 10.221, 19.526], [1.379, 8.477, 16.244], [10.493, 6.614, 19.575], [0.314, 3.108, 21.674], [5.609, 1.358, 23.638], [2.843, 3.109, 21.874], [8.42, 8.361, 23.691], [4.314, 3.107, 23.265], [4.143, 8.558, 16.664], [6.978, 1.36, 22.166], [3.167, 1.359, 23.688], [3.753, 6.33, 18.376], [4.49, 0.626, 17.678], [6.979, 4.859, 22.165], [6.118, 10.201, 15.311], [5.306, 6.863, 19.618], [0.249, 10.15, 19.546], [0.311, 10.107, 21.676], [6.171, 4.965, 19.927], [0.312, 6.609, 21.676], [8.421, 4.861, 23.69], [8.008, 8.313, 18.175], [6.976, 8.36, 22.168], [1.73, 4.857, 22.159], [1.549, 1.247, 20.058], [9.77, 4.964, 14.265], [2.797, 1.532, 18.585], [9.489, 8.393, 19.573], [4.311, 10.108, 23.266], [1.469, 8.241, 19.906], [5.586, 7.02, 14.736], [1.471, 5.001, 19.944], [7.434, 5.034, 17.266], [1.728, 1.359, 22.159], [9.565, 6.609, 23.262], [9.572, 9.774, 14.77], [5.609, 4.858, 23.635], [8.102, 4.87, 15.344], [4.312, 6.607, 23.265], [5.564, 3.108, 21.681], [8.214, 1.326, 18.302], [1.963, 8.8, 13.812], [4.427, 8.756, 12.785], [3.167, 8.358, 23.687], [6.989, 10.108, 18.132], [0.36, 1.359, 23.63], [6.773, 1.407, 19.968], [4.166, 8.646, 19.378], [3.794, 3.475, 18.645], [2.329, 4.865, 18.2], [2.839, 10.109, 21.875], [8.089, 10.11, 21.878], [5.608, 8.358, 23.64], [8.27, 7.796, 16.342], [1.848, 10.181, 18.131], [4.571, 10.262, 16.049], [0.169, 9.917, 16.081], [8.818, 6.008, 18.542], [7.589, 8.651, 14.421], [0.365, 3.652, 15.208], [3.017, 6.268, 15.841], [1.82, 7.199, 14.675], [3.346, 2.348, 13.657], [9.396, 1.087, 19.752], [4.807, 6.654, 16.304], [5.6, 4.998, 16.382], [4.627, 1.082, 12.874], [5.64, 4.993, 13.593], [4.486, 6.506, 11.565], [3.211, 9.952, 13.228], [0.117, 6.614, 14.701], [3.942, 3.59, 14.655], [1.53, 3.043, 17.513], [9.563, 10.088, 17.638], [1.147, 6.532, 17.928], [6.65, 2.599, 12.087]]}, "structure_after_r2SCAN": {"cell_angstrom": [10.5, 10.5, 29.0], "elements": "O O O Si O Si Si Si Si O O O Si O O Si O O Si O Si O O Si O Si O Si O Si O O O O O Si O O Si O Si O O O O O O Si O O O O O O O Si O Si Si Si Si O Si O O O O O Si O O O O Hf O Hf Hf O O O O O O O O O Hf Hf O O O Hf O Hf O O O O Hf O Hf O O O Hf O Hf Hf O O O O Hf Hf Hf O Hf Hf O Hf O O O Hf Hf Hf O O O Hf O Hf O O O O O O O O Hf O O O O O Ti Ti O Pm O O Ti Ti O Ti O O Pm O Ti O O O O O O", "tags": "10100111100101111100001100001000111111010101001000010001111010110101010022122122122221112121112222212211211121221221111211112212122111212111122211111111111111111111111", "positions_angstrom": [[9.969, 5.163, 12.042], [8.64, 5.703, 7.589], [2.173, 9.773, 9.12], [5.654, 4.928, 6.779], [6.681, 10.021, 8.889], [6.22, 1.072, 9.144], [2.595, 6.367, 11.539], [4.846, 8.115, 11.428], [1.461, 4.725, 9.273], [6.353, 4.644, 8.226], [8.553, 8.902, 7.471], [1.527, 2.474, 12.406], [1.719, 0.686, 8.57], [7.93, 0.423, 11.956], [7.634, 6.26, 12.372], [9.234, 10.03, 11.485], [5.076, 1.41, 10.269], [0.051, 0.296, 11.902], [2.967, 1.622, 6.001], [2.766, 3.223, 5.69], [8.082, 9.222, 8.968], [2.188, 3.916, 8.059], [7.961, 7.73, 9.74], [1.278, 1.235, 11.408], [8.873, 7.211, 5.442], [7.969, 4.474, 8.436], [9.904, 9.843, 5.43], [2.728, 4.519, 6.644], [0.229, 3.874, 9.818], [0.227, 0.651, 5.971], [0.451, 7.987, 6.811], [4.494, 1.259, 5.508], [9.191, 2.729, 11.592], [9.194, 9.994, 9.854], [8.287, 4.591, 10.0], [2.854, 8.374, 9.395], [1.28, 1.586, 9.827], [6.429, 8.286, 11.627], [8.563, 2.838, 6.048], [4.202, 3.558, 12.015], [8.208, 5.837, 6.018], [7.516, 1.829, 9.766], [2.876, 1.287, 7.595], [0.193, 1.641, 15.532], [8.455, 3.114, 7.662], [5.592, 3.574, 5.914], [5.708, 7.395, 17.507], [9.53, 8.482, 6.258], [0.432, 0.506, 7.587], [6.58, 5.996, 5.971], [1.726, 0.815, 5.309], [2.114, 7.662, 10.657], [4.114, 5.325, 6.905], [0.811, 6.047, 8.598], [7.326, 1.817, 5.633], [7.828, 7.5, 11.355], [2.536, 10.725, 11.525], [-0.324, 3.083, 16.039], [5.071, 2.24, 11.681], [1.43, 6.865, 7.346], [7.832, 1.934, 11.352], [1.761, 5.754, 6.195], [9.588, 4.15, 10.898], [2.418, 5.114, 10.519], [8.563, 4.352, 5.362], [2.901, 0.883, 14.594], [5.712, 1.647, 7.746], [4.396, 8.512, 9.921], [5.797, 2.002, 6.176], [8.931, 8.531, 12.045], [2.737, 7.598, 7.976], [9.898, 2.016, 5.667], [7.373, 3.674, 21.51], [8.846, 10.673, 22.894], [8.742, 2.983, 16.771], [8.848, 3.673, 22.895], [1.009, 8.923, 21.791], [6.018, 8.917, 19.652], [-0.358, 5.421, 23.262], [2.122, 7.173, 21.507], [6.383, 3.682, 17.765], [4.843, 7.175, 21.313], [7.701, 1.924, 23.323], [2.45, 5.423, 23.321], [7.371, 7.176, 21.511], [1.982, 6.322, 13.004], [4.853, 3.611, 19.213], [1.854, 8.74, 17.696], [-0.358, 8.924, 23.265], [3.528, 1.912, 19.658], [4.842, 10.673, 21.314], [4.758, 10.787, 19.195], [0.838, 8.986, 15.851], [9.841, 7.133, 19.213], [-0.404, 3.672, 21.307], [4.89, 1.923, 23.27], [2.124, 3.673, 21.506], [7.702, 8.925, 23.323], [3.596, 3.672, 22.897], [3.568, 9.012, 16.345], [6.26, 1.924, 21.798], [2.449, 1.924, 23.32], [3.09, 6.876, 18.125], [3.86, 1.205, 17.38], [6.261, 5.424, 21.797], [5.642, 10.617, 15.068], [4.656, 7.416, 19.277], [-0.434, 10.688, 19.173], [-0.407, 10.672, 21.308], [5.514, 5.509, 19.561], [-0.406, 7.174, 21.308], [7.703, 5.426, 23.322], [7.352, 8.872, 17.798], [6.258, 8.925, 21.8], [1.011, 5.422, 21.791], [0.835, 1.806, 19.676], [9.106, 5.508, 13.829], [2.105, 2.099, 18.236], [8.816, 8.91, 19.19], [3.593, 10.673, 22.898], [0.796, 8.812, 19.556], [5.058, 7.363, 14.516], [0.794, 5.559, 19.549], [6.846, 5.508, 16.979], [1.01, 1.924, 21.791], [8.847, 7.174, 22.894], [9.008, 10.166, 14.428], [4.891, 5.423, 23.267], [7.39, 5.264, 15.02], [3.594, 7.172, 22.897], [4.846, 3.672, 21.313], [7.532, 1.851, 17.941], [1.871, 8.942, 13.508], [4.475, 9.105, 12.628], [2.449, 8.923, 23.319], [6.292, 10.638, 17.751], [-0.358, 1.924, 23.262], [6.073, 1.951, 19.608], [3.506, 9.212, 19.018], [3.105, 4.032, 18.284], [1.674, 5.429, 17.776], [2.121, 10.674, 21.507], [7.37, 10.674, 21.51], [4.89, 8.923, 23.272], [7.614, 8.26, 15.99], [1.178, 10.723, 17.756], [4.109, 10.709, 15.871], [-0.417, 10.404, 15.744], [8.197, 6.467, 18.206], [6.995, 9.148, 14.095], [-0.395, 4.172, 14.858], [2.394, 6.588, 15.727], [1.325, 7.486, 14.452], [3.108, 2.599, 13.436], [8.689, 1.59, 19.392], [4.238, 7.108, 16.066], [4.963, 5.409, 16.156], [4.487, 1.306, 12.851], [5.301, 5.187, 13.786], [4.273, 6.597, 11.743], [3.1, 10.154, 13.094], [-0.424, 7.06, 14.36], [3.573, 3.824, 14.53], [0.856, 3.583, 17.123], [8.903, 10.584, 17.263], [0.488, 7.119, 17.569], [6.602, 2.696, 12.07]]}, "notes_on_the_results": {"known_limit": "Where our DFT code holds a lanthanide's 4f shell in the core, it uses pslibrary's PAW files with an added f projector. That projector was set by agreement with VASP, so a repeat in VASP isn't wholly independent. "}, "run_times": ["melt and quench of 2 cells with the learned potential PET-MAD, 64 runs (167 atoms): 2,032 to 8,424 s each on 4 vCPUs (AMD EPYC, Intel Xeon).", "r²SCAN relaxation in our DFT code, 128 runs (167 atoms): 123 to 1,285 s each on 16 vCPUs (AMD EPYC, Intel Xeon).", "HSE06 single point in our DFT code, 4 runs (167 atoms): 502 to 1,219 s each on 16 vCPUs (AMD EPYC, Intel Xeon)."]}